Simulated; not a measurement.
{"formula": "Pb3P4O13", "space_group": "P-1", "property": "band gap", "method": {"name": "HSE06, without phonons or spin–orbit coupling, but for the values that name the coupling", "program": "dft", "known_error": "In our tests on 56 compounds of Tl, Pb or Bi, HSE06 without spin–orbit coupling missed the measured gap by 0.5 eV on average, and was usually too wide."}, "notes": ["HSE06's band edges were sought on its k-mesh, at points where the ground state's bands lie at or near their edges, and where its own levels pointed to a narrower gap. So a place that symmetry doesn't fix is usually taken from those bands, and is only rough.", "The change that spin–orbit coupling makes to the gap is from HSE06 made self-consistent with it.", "HSE06's band edges weren't searched for again with the coupling, so its gap with that may really be narrower.", "In our tests on 16 gaps under 4 eV, HSE06 with the coupling was 0.2 eV narrower than measured on average, and it can be 1 eV narrower in an ionic crystal.", "Coordinates of k are in the reciprocal axes of the conventional cell."], "caution": "The crystal's structure or ground state is in some doubt; see the notes after the results.", "structure": {"cell": {"a": 7.371, "b": 7.857, "c": 10.224, "alpha": 102.07, "beta": 104.26, "gamma": 94.49}, "sites": [["Pb", "2i", 0.1933, 0.2307, 0.1495], ["Pb", "2i", 0.2542, 0.0218, 0.7707], ["Pb", "2i", 0.2934, 0.7729, 0.384], ["P", "2i", 0.1377, 0.4594, 0.8622], ["P", "2i", 0.1673, 0.1968, 0.4908], ["P", "2i", 0.3142, 0.8055, 0.0326], ["P", "2i", 0.3617, 0.5351, 0.6636], ["O", "2i", 0.0386, 0.1754, 0.582], ["O", "2i", 0.0374, 0.4849, 0.2182], ["O", "2i", 0.0745, 0.1483, 0.3353], ["O", "2i", 0.1165, 0.2832, 0.8952], ["O", "2i", 0.1574, 0.8872, 0.9465], ["O", "2i", 0.2279, 0.5982, 0.0054], ["O", "2i", 0.2353, 0.4083, 0.5239], ["O", "2i", 0.3001, 0.4632, 0.7841], ["O", "2i", 0.321, 0.7167, 0.6583], ["O", "2i", 0.3467, 0.1112, 0.5291], ["O", "2i", 0.3448, 0.8792, 0.1875], ["O", "2i", 0.4349, 0.4938, 0.3155], ["O", "2i", 0.4934, 0.8103, 0.9877]], "relaxed_in": "r²SCAN", "starting_structure": "a measured one from the Crystallography Open Database"}, "values": {"band_gap_eV": 5.46, "gap_type": "indirect", "valence_top_at": "near k = (−0.21, 0.01, 0.46)", "conduction_bottom_at": "zone-boundary point k = (0.5, 0.5, −0.5)", "least_direct_gap_eV": 5.53, "least_direct_gap_at": "zone-boundary point k = (0.5, 0.5, −0.5)", "band_gap_with_spin_orbit_eV": 5.04, "least_direct_gap_with_spin_orbit_eV": 5.1}, "ground_state": {"method": "r²SCAN", "program": "dft", "energy_above_hull_meV_per_atom": 0, "band_gap_eV": 4.6, "band_gap_with_spin_orbit_eV": 4.17, "magnetic_order": "none"}, "notes_on_the_results": {"notes": ["The remaining notes are on the crystal's structure and ground state.", "The ground state's band edges weren't searched for again with spin–orbit coupling, so its gap with that may be too wide."]}, "run_times": {"this_property": ["HSE06 single point with band energies, 2 runs (40 atoms, 12 k-points): 37 s (bands at 3 k-points) and 39 s (bands at 8 k-points) on 16 vCPUs (AMD EPYC).", "HSE06+SOC single point with band energies (40 atoms, 12 k-points, bands at 3 k-points): 3.8 min on 32 vCPUs (AMD EPYC).", "Together these used 2.4 vCPU-hours."]}}